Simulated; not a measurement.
{"formula": "CaCuSF", "space_group": "P4/nmm", "property": "point defect", "of": {"defect": "Ca on Cu's site"}, "method": {"name": "DD-RSH-CAM supercell at one k-point, with the atoms held where r²SCAN left them after a search in PBEsol, and corrected for its size", "program": "VASP 6.6.1, with our DFT code for the band gap and the permittivities, and pydefect 0.10.1 for the correction"}, "notes": ["Charges from +1 to −1 were calculated, in a supercell of 64 atoms whose images lie 10.7 Å apart. There, at one mean-value k-point, away from Γ, VASP relaxed eleven defect structures with PBEsol, and then, with r²SCAN, the best at each charge that the defect held. A relaxation stops, often at its first step in the second functional, once it is predicted to gain under 4 meV more in the first or 8 meV in the second, and that gain is counted. One that runs out of steps may have up to 50 meV left. The size correction (after Kumagai and Oba) uses a static permittivity of 12.2 to 14.8 by axis.", "This Ca has its usual valence at a charge of +1, so at −1 the last electrons may be trapped on the host's atoms beside it. Only the nearest neighbours are listed, so longer bonds may be left out.", "The remaining notes are on the crystal's structure and ground state.", "r²SCAN puts Cu's and Ag's filled d levels too high, so such a compound's gap is typically 0.6 to 1.1 eV too narrow, and can close."], "caution": "Some of these results are doubtful; see the notes after them.", "values": {"host_band_gap_eV": 3.82, "stable_charges": null, "transition_levels": [{"charges": "+1/-1", "above_valence_band_eV": null, "below_conduction_band_eV": null}]}, "structure": {"origin_choice": 2, "cell": {"a": 3.784, "c": 8.382}, "sites": [["Ca", "2c", 0.25, 0.25, 0.3402], ["Cu", "2a", 0.75, 0.25, 0], ["S", "2c", 0.25, 0.25, 0.8247], ["F", "2b", 0.75, 0.25, 0.5]], "relaxed_in": "r²SCAN", "starting_structure": "a calculated one, made by putting other elements into a structure from the Materials Project or the Crystallography Open Database and relaxing it with the learned potential PET-OMat"}, "ground_state": {"method": "r²SCAN", "program": "our DFT code", "energy_above_hull_meV_per_atom": 3, "magnetic_order": "none"}, "notes_on_the_results": {"notes": ["VASP then ran DD-RSH-CAM on two of the defect's structures and on the perfect cell, with the atoms held. Those are the states that were stable in r²SCAN or might become so, and the hybrid hasn't tested any other charge. The valence-band top is the perfect cell's highest level, moved by r²SCAN's step from its k-point to the true top, and the gap of 3.8 eV is DD-RSH-CAM's by our DFT code. DD-RSH-CAM's share of exact exchange falls from 100% at short range to 20% at long range, which is the inverse of the crystal's electronic permittivity, and is half way between at 0.3 Å. In our tests DD-RSH-CAM gives Cu₂O its measured gap, but makes those of CuCl, CuBr and CuI 0.5 to 0.8 eV too wide.", "As the Fermi level rises through the gap, the defect's charge seems to go from +1 to −1. (+1/−1) isn't settled: at a charge of 0, the search for a trapped electron found only one that has at most a quarter of its orbital on any one atom, and whose depth this method can't give. Such a carrier can still be a small polaron that one atom shares with its neighbours. By r²SCAN or r²SCAN+rVV10, with the self-interaction taken out, most that we examined had over two thirds of their orbital on seven atoms. Whatever that state's energy, the charges +1 and −1 cross 3.33 eV above the valence-band top and 0.48 eV below the conduction-band bottom, so the donor level is at least that deep. The charge of −1 may not be stable at all, since the state at a charge of 0 may lie lower.", "Counting from the valence-band top, the study from r²SCAN's energies, in HSE06's gap of 2.9 eV, has (+1/−1) unsettled at 2.50 eV. Not all of that study's levels are settled.", "At a charge of +1, it has 4 S at 2.55 Å and 4 Cu at 2.84 to 2.89 Å, where Cu had 4 S at 2.40 Å and 4 Cu at 2.68 Å. At a charge of −1, it has 4 S at 2.53 to 2.68 Å and 5 Cu at 2.72 to 3.02 Å, where Cu had 4 S at 2.40 Å and 4 Cu at 2.68 Å, and lies 0.4 Å off the site."], "on_the_method": {"known_error": "This sort of defect wasn't checked systematically, but donors' levels deeper than 0.1 eV were 0.4 eV from measured ones on average, and anion vacancies' 0.2 eV."}}, "run_times": {"this_property": ["Our DFT code, r²SCAN DFPT permittivity and Born charges with their ground state (8 atoms, 128 k-points, further k-points of its own for the field's response): 44 s on 4 vCPUs (AMD EPYC).", "Our DFT code, RPA@r²SCAN dielectric matrix at one q-point with its ground state (8 atoms, 4 k-points, 1,077 empty bands, 150 eV screening cutoff): 12 s on 16 vCPUs (AMD EPYC).", "Our DFT code, DD-RSH-CAM single point (8 atoms, 72 k-points): 24 s on 16 vCPUs (AMD EPYC).", "Our DFT code, r²SCAN single point (8 atoms, 72 k-points): 7 s on 4 vCPUs (AMD EPYC).", "Our DFT code, HSE06 single point (8 atoms, 72 k-points): 14 s on 16 vCPUs (AMD EPYC).", "Our DFT code, r²SCAN single point with band energies (8 atoms, 144 k-points, bands at 4 k-points): 9 s on 4 vCPUs (AMD EPYC).", "Our DFT code, r²SCAN DFPT Γ-point phonons, permittivity and Born charges with their ground state (8 atoms, 128 k-points, further k-points of its own for the field's response): 27 s on 16 vCPUs (AMD EPYC).", "pydefect, finite-size charge corrections, 16 runs: 1 to 3 s each on 4 vCPUs (AMD EPYC), summing to 31 s.", "Its runs, timed or not, include those on the perfect crystal, and the semilocal search for the defect's structures."]}}